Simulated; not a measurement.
{"formula": "Ca2Rh2Cd", "space_group": "Immm", "property": "relaxed structure and formation energy", "method": {"name": "r²SCAN", "program": "dft", "known_error": "On alloys and other crystals with few anions or none in our tests, it missed measured formation enthalpies by 0.05 eV per atom and volumes by 1.5% on average. Its competing phases and elements may have used any of our builds. Put on one zero, their energies agreed within 0.13 meV per atom in nine of ten, but about one magnetic run in fifty ended in another state."}, "notes": ["A learned potential took the relaxation's first steps, and DFT finished it. No distortion of lower symmetry was looked for, except any that an order of spins or orbitals brings, so the crystal may be unstable against one.", "The hull is built from a list of measured and predicted phases of these elements, in the same method. Most of those were relaxed by a learned potential and then loosely by DFT, which in a few left the potential's cell as it was.", "In our tests the cohesive energies of 22 transition metals missed by 0.4 eV per atom on average, and a compound carries its elements' errors in proportion.", "The states at the Fermi level are averaged over about 0.1 eV.", "The formation energy is relative to fcc Ca, fcc Rh and hcp Cd.", "Our list of phases has no other structure of this formula, so none was compared."], "structure": {"cell": {"a": 4.39, "b": 5.745, "c": 8.542}, "sites": [["Ca", "4i", 0, 0, 0.2951], ["Rh", "4g", 0, 0.2785, 0], ["Cd", "2b", 0, 0.5, 0.5]], "relaxed_in": "r²SCAN", "before_relaxation": {"source": "a calculated one from the Open Quantum Materials Database", "space_group": "Immm", "cell": {"a": 4.441, "b": 5.801, "c": 8.549}, "sites": [["Ca", "4i", 0, 0, 0.2952], ["Rh", "4g", 0, 0.2784, 0], ["Cd", "2b", 0, 0.5, 0.5]]}}, "values": {"formation_energy_eV_per_atom": -0.427, "energy_above_hull_meV_per_atom": 0, "cohesive_energy_eV_per_atom": 3.65, "band_gap_eV": 0.0, "states_at_fermi_level_per_eV_per_atom": 0.57, "unenhanced_sommerfeld_coefficient_mJ_per_K2_per_mol_of_atoms": 1.34, "density_g_per_cm3": 6.14, "volume_Å3_per_atom": 21.54, "magnetic_order": "none", "dimensions_of_bonding": 3, "is_polar": false, "nearest_neighbours_Å": {"Rh–Rh": 2.55, "Rh–Cd": 2.72, "Ca–Rh": 2.99}, "neighbours": {"Ca": "6 Rh (2 at 2.99 and 4 at 3.08 Å), 4 Cd (2 at 3.34 and 2 at 3.36 Å) and 5 Ca (1 at 3.50 and 4 at 3.70 Å)", "Rh": "1 Rh at 2.55 Å, 2 Cd at 2.72 Å and 6 Ca (2 at 2.99 and 4 at 3.08 Å)", "Cd": "4 Rh at 2.72 Å and 8 Ca (4 at 3.34 and 4 at 3.36 Å)"}, "lowest_mixture_of_other_formulas": [{"formula": "CaRh2", "space_group": "P6_3/mmc", "share_of_atoms": 0.6, "formation_energy_eV_per_atom": -0.448, "structure_is_by_analogy": true}, {"formula": "CaCd", "space_group": "Pm-3m", "share_of_atoms": 0.4, "formation_energy_eV_per_atom": -0.374, "structure_is_from": "the Materials Project"}], "energy_above_that_mixture_meV_per_atom": -8}, "notes_on_the_results": {"notes": ["The relaxed crystal is itself among the listed phases, one from OQMD.", "Weak moments appear on a coarse mesh of k-points, but not on the finest."]}, "run_times": {"relaxation_and_ground_state": ["The learned potential PET-MAD, first guess at the structure, which DFT may not use (5 atoms): 18 s on 4 vCPUs (AMD EPYC).", "r²SCAN single point, 10 runs: from 3 s (5 atoms, 288 k-points, light settings) to 18 s (5 atoms, 864 k-points, spin-polarised) on 4 vCPUs (AMD EPYC), summing to 83 s.", "r²SCAN single point, 2 runs (10 atoms, 144 k-points, spin-polarised, light settings): 4 to 22 s each on 16 vCPUs.", "r²SCAN relaxation (5 atoms, 432 k-points, spin-polarised, 6 steps): 7 s on 16 vCPUs (AMD EPYC).", "r²SCAN single point with band energies (5 atoms, 576 k-points, bands at 322 k-points): 15 s on 4 vCPUs (AMD EPYC).", "Together these used 17 vCPU-minutes."]}}